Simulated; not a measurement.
{"formula": "VHBr4", "space_group": "C2/c", "property": "magnetic ordering temperature, exchange couplings and magnons", "method": {"name": "r²SCAN+U+rVV10 (U = 1 eV on V) fit to collinear orders' energies, with a classical Monte Carlo", "program": "The DFT code and UppASD 6.0.2", "known_error": "On oxides and fluorides with a U it was mostly too low, and came within a quarter of the measured ordering temperature for 7 of 9 in our first test but only 1 of 11 in a second, where it gave 0.1 to 2 times the measured one, and it was far too high for a ferromagnetic iodide."}, "notes": ["These values belong to the calculated collinear order, which may well not be the real one, and another order would have others.", "The couplings are from the energies of collinear orders, with the relaxed crystal held. 13 runs were made, in cells of up to 24 atoms. The k-meshes have 16 to 36 points.", "The Curie–Weiss temperature is much rougher than an ordering temperature, and can have the wrong sign where couplings compete.", "A coupling's neighbours are the number of such pairs that an atom of its first site has, on average.", "With the same couplings, quantum spins S would have mean-field and Curie–Weiss temperatures (S + 1)/S times as large as these classical ones.", "With a U the couplings and magnons may still be too strong. Classical spins order too low, which can hide that in the temperature.", "The remaining notes are on the crystal's structure and ground state.", "In our tests on five chlorides and bromides, the gap in r²SCAN with a U was up to 1.5 eV too narrow.", "r²SCAN+U+rVV10 can choose the wrong magnetic order, or give one to a crystal that really has none."], "caution": "Some of these results are doubtful; see the notes after them.", "values": {"curie_temperature_K": 11, "mean_field_temperature_K": 77, "curie_weiss_temperature_K": 77, "model_keeps_the_order": true, "magnon_bandwidth_meV": 41, "mean_spins_with_what_they_induce_μB": {"V": 2.0}, "chief_couplings": [{"pair": "V–V", "distance_Å": 3.71, "neighbours": 2, "J_meV": 9.9}, {"pair": "V–V", "distance_Å": 6.51, "neighbours": 2, "J_meV": -0.2}, {"pair": "V–V", "distance_Å": 6.89, "neighbours": 2, "J_meV": 0.26}]}, "structure": {"cell": {"a": 5.945, "b": 17.84, "c": 6.507, "beta": 92.38}, "sites": [["V", "4e", 0, 0.0499, 0.25], ["H", "4e", 0, 0.647, 0.25], ["Br", "8f", 0.238, 0.0488, 0.5889], ["Br", "8f", 0.251, 0.1528, 0.1108]], "relaxed_in": "r²SCAN+U+rVV10 (U = 1 eV on V)", "starting_structure": "a calculated one from the Alexandria database"}, "ground_state": {"method": "r²SCAN+U+rVV10", "program": "dft", "energy_above_hull_meV_per_atom": 52, "magnetic_order": "ferromagnetic", "kind_of_order_is_decided_in_this_method": false}, "notes_on_the_results": {"notes": ["They are fitted to E = −Σ J e·e over pairs of unit vectors, so a positive J favours parallel spins. There are 5 couplings, out to 8.3 Å, which take in those of longer bonds. Of the couplings, 2 are too small to tell from none, and taken as none. The fit has no separate term for one bond within that reach, at 7.12 Å, so its coupling is either missing or taken in by others. The fit misses the energies by 0.06 meV per spin, where those energies span 20 meV per spin.", "All of one atom's couplings add up to: V +19.8 meV.", "In the model this order is stable against every small turn, so no spiral, canting or other order lies lower.", "In one direction its order has next to no stiffness, since its layers or chains are hardly coupled or since couplings cancel, and a lone layer or chain of such spins never quite orders. So the Monte Carlo's figure is only an estimate: the temperature at which the order spreads across the finite sample that was simulated, or across one of its layers. Whether and where the real crystal orders would depend on its anisotropy and on quantum fluctuations, which are left out.", "The magnons are from linear spin-wave theory without anisotropy, and some spins twist almost freely, at least in one direction, so no stiffness is given for the long waves.", "The remaining notes are on the crystal's structure and ground state.", "The magnetic order is undecided, since the lowest states are too close to rank with confidence."]}, "run_times": {"this_property": ["r²SCAN+U+rVV10 single point, 2 runs (12 atoms, 36 k-points, spin-polarised): 24 to 43 s each on 4 vCPUs (Intel Xeon).", "r²SCAN+U+rVV10 single point, 11 runs (24 atoms, spin-polarised): from 10 s (16 k-points) to 49 s (18 k-points) on 16 vCPUs, summing to 3.6 min.", "UppASD, classical Heisenberg Monte Carlo temperature scan with the model's ground state and spin waves (2 spins and 6 couplings per cell, supercells of some thousands of spins): 17 s on 16 vCPUs (AMD EPYC).", "Together these used 66 vCPU-minutes."]}}